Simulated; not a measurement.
{"formula": "Rb2Cd(SeO3)2", "space_group": "R-3m", "property": "band gap under pressure", "method": {"name": "r²SCAN, from cells of slightly less and more volume with the shape and atoms relaxed, at 0 K", "program": "dft", "known_error": "In our tests of r²SCAN on nine mostly stiff crystals without moments, the gap's dE/d ln V was on average 1.0 eV from the measured one and its dE/dP 7 meV per GPa, though a soft crystal's error per GPa can be many times that."}, "notes": ["The remaining notes are on the crystal's structure and ground state.", "The gap in r²SCAN is typically 20 to 30% too narrow, by our tests."], "caution": "Some of these results are doubtful; see the notes after them.", "values": {"gap_slope_with_pressure_meV_per_GPa": 103, "gap_slope_with_log_volume_eV": -4.9, "least_direct_gap_slope_with_log_volume_eV": null, "hydrostatic_bulk_modulus_GPa": 47.4}, "structure": {"cell": {"a": 5.756, "c": 19.718}, "sites": [["Rb", "6c", 0, 0, 0.1968], ["Cd", "3a", 0, 0, 0], ["Se", "6c", 0, 0, 0.3732], ["O", "18h", 0.1546, 0.8454, 0.5903]], "relaxed_in": "r²SCAN", "starting_structure": "a measured one from the Crystallography Open Database"}, "ground_state": {"method": "r²SCAN", "program": "dft", "energy_above_hull_meV_per_atom": 0, "band_gap_eV": 4.46, "magnetic_order": "none"}, "notes_on_the_results": {"notes": ["With 2% less and more volume (steps of 0.02 in ln V), and the shape and atoms relaxed, the pressure changes by +1.01 and −0.89 GPa, which is a bulk modulus of 47.4 GPa. Each 1% of volume changes a by 0.23% and c by 0.55%.", "The r²SCAN gap changes by +99 meV when squeezed and by −97 meV when stretched, so dE/d ln V is −4.90 eV and dE/dP is 103.3 meV per GPa.", "The least direct gap changes by +63 meV when squeezed and by −103 meV when stretched. Those make no single slope. The squeezed side alone gives a dE/d ln V of −3.14 eV and the stretched side −5.13, and neither counts as a result."]}, "run_times": {"this_property": ["r²SCAN relaxation in a fixed cell, 5 runs (11 atoms, 245 k-points): from 7 s (1 step) to 16 s (4 steps) on 16 vCPUs (AMD EPYC), summing to 54 s.", "r²SCAN single point with band energies, 3 runs (11 atoms, 4×4×4 k-mesh): from 9 s (bands at 28 k-points) to 10 s (bands at 30 k-points) on 4 vCPUs (AMD EPYC), summing to 28 s.", "Together these used 16 vCPU-minutes."]}}